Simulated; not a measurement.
{"formula": "Mg14TiZn", "space_group": "P-6m2", "property": "magnetic moments under pressure", "method": {"name": "r²SCAN, from cells of slightly less and more volume with the shape and atoms relaxed, at 0 K", "program": "dft", "known_error": "In our tests of r²SCAN on three strongly magnetic metals, the net moment's fall with pressure was within 12% of the measured one in two of them, but three times too small in YFe₂, and in 29 crystals whose d ln m/d ln V was 1 or more, another meta-GGA found no magnetic order in half, and typically differed by a factor of two in the rest."}, "notes": ["The remaining notes are on the crystal's structure and ground state.", "r²SCAN can give a metal moments that are too large, or that the real one lacks, and can choose the wrong order."], "caution": "The crystal's structure or ground state is in some doubt; see the notes after the results.", "values": {"log_moment_slope_with_log_volume": 0.75, "hydrostatic_bulk_modulus_GPa": 43.4}, "structure": {"cell": {"a": 6.293, "c": 10.029}, "sites": [["Mg", "2g", 0, 0, 0.245], ["Mg", "3j", 0.8305, 0.1695, 0], ["Mg", "3k", 0.8349, 0.1651, 0.5], ["Mg", "6n", 0.4951, 0.5049, 0.2529], ["Ti", "1c", "1/3", "2/3", 0], ["Zn", "1d", "1/3", "2/3", 0.5]], "relaxed_in": "r²SCAN", "starting_structure": "a calculated one from the Alexandria database"}, "ground_state": {"method": "r²SCAN", "program": "dft", "energy_above_hull_meV_per_atom": 70, "magnetic_order": "antiferromagnetic"}, "notes_on_the_results": {"notes": ["With 2% less and more volume (steps of 0.02 in ln V), and the shape and atoms relaxed, in the same magnetic order, the pressure changes by +0.90 and −0.83 GPa, which is a bulk modulus of 43.4 GPa. Each 1% of volume changes a by 0.34% and c by 0.31%.", "The integral of the spin density's size, which is 0.20 μB per atom, changes by −1.52% when squeezed and by +1.48% when stretched, so d ln m/d ln V is 0.75.", "The remaining notes are on the crystal's structure and ground state.", "A non-collinear magnetic order, of which none was calculated, is likely to be lower.", "In its magnetic order, a distortion strains the crystal by up to 0.3% and shifts atoms by up to 0.01 Å, which is averaged out in the structure that is given."]}, "run_times": {"this_property": ["r²SCAN relaxation in a fixed cell, 6 runs (32 atoms, 135 k-points, spin-polarised): from 2.6 min (2 steps) to 5.0 min (3 steps) on 16 vCPUs (Intel Xeon), summing to 23 min."]}}